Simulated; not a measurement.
{"formula": "Ga3Se4", "space_group": "P-43m", "property": "orbital make-up of the electronic states", "method": {"name": "r²SCAN+rVV10, with Löwdin's projections of the states", "program": "our DFT code", "known_error": "In our tests on 61 crystals, our DFT code and VASP agreed within 0.05 eV on a centre and 1 point on a share nine times in ten, but another choice of orbitals often changes a share by 10 to 60% of itself, and typically moves a centre by 0.1 eV, or by 0.3 for an early metal's d and 0.7 for a metal's p."}, "notes": ["Our DFT code projects the states on free atoms' orbitals, made orthogonal by Löwdin's method, and our own script averages over energy, so counts and shares are approximate.", "A shell's centre is the mean energy of the middle 80% of its filled states, over all its element's atoms, and its marks are the means around their 10% and 90% points. Its count includes its share of the bonds, so a formally empty shell has one too.", "Energies are from the Fermi level, and states are counted down to −17 eV. A shell may have gaps between its marks, so its centre is a mean and needn't be a level. Weight in a distant band can pull a mark far out, and the centre too.", "Densities of states are of both spins, and are converged to about 5%, except beside narrow peaks and in dips. Those at the Fermi level are averaged over about 0.1 eV, so beside a steep edge they take in its tail.", "The rest of the states lies in shells that aren't named, such as most elements' outer s, or in no orbital, as between the atoms.", "These states are calculated without spin–orbit coupling, which would split Se 4p."], "structure": {"cell": {"a": 5.613}, "sites": [["Ga", "3c", 0, 0.5, 0.5], ["Se", "4e", 0.2374, 0.2374, 0.2374]], "relaxed_in": "r²SCAN+rVV10", "starting_structure": "a calculated one from the Alexandria database"}, "values": {"filled_shells": {"Ga 4s": {"electrons_per_atom": 1.2, "centre_eV": -8.26, "lower_mark_eV": -14.1, "upper_mark_eV": -2.4}, "Ga 4p": {"electrons_per_atom": 1.6, "centre_eV": null, "lower_mark_eV": null, "upper_mark_eV": -3.6}, "Se 4p": {"electrons_per_atom": 4.3, "centre_eV": -4.84, "lower_mark_eV": -8.0, "upper_mark_eV": -3.1}}, "states_at_the_fermi_level_per_eV_per_atom": 0.36, "mean_states_per_eV_per_atom_in_ranges_from_the_fermi_level": {"−1.5 to 0 eV": 0.095, "−0.3 to 0 eV": 0.3, "0 to 0.3 eV": 0.45, "0 to 1.5 eV": 0.55}, "shares_at_the_fermi_level_percent": {"Ga 4s": 36, "Se 4p": 34, "Ga 4p": 16, "the rest": 14}, "states_at_the_fermi_level_per_eV_per_atom_of_its_element": {"Ga 4s": 0.3, "Ga 4p": 0.14, "Se 4p": 0.21}}, "ground_state": {"method": "r²SCAN+rVV10", "program": "our DFT code", "energy_above_hull_meV_per_atom": 141, "magnetic_order": "none"}, "notes_on_the_results": {"notes": ["Part of Ga 4p lies far down, among the s bands, which pull its lower mark down to −15.0 eV, and can pull its centre too, which comes out at −7.12 eV, so neither is given as a value.", "Within 1.5 eV of the Fermi level the density of states, per eV and atom and averaged over about 0.1 eV, is highest (0.84) at +0.60 eV. It stays above half of that from +0.08 to +1.18 eV. Unaveraged, it is under 0.002, as in a gap or a very light band, from about −2.75 to −1.25 eV."]}, "run_times": {"this_property": ["Our DFT code, r²SCAN+rVV10 single point with density of states (7 atoms, 7×7×7 k-mesh, 12×12×12 k-mesh for the density of states): 42 s on 4 vCPUs (AMD EPYC)."]}}